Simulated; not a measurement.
{"series": "OH, at the dangling bond that H159 leaves in a stack of Si₃N₄ on the polar faces of Al₀.₂₅Ga₀.₇₅N, and in stacks of the same bonding, by the channel's share of Al", "what_changes": "the channel's share of Al", "about": "These values are gathered from the members' own records, and the series may have further members that aren't given here. A pair of members is compared in the methods that have both. The methods disagree on it if two put it in opposite orders, each by more than any stated margin, and it's otherwise too close to tell if one is within that margin. Signs are counted likewise. A percentage is null where the mean size is within the margin. Agreement between methods doesn't show that they're right.", "quantities": [{"quantity": "the binding energy against the free atoms or radicals, in eV, with the Fermi level at mid-gap in the material that each member names", "methods_and_checks": [{"for": ["0%: a dangling bond on Ga, backed by three N, with GaN"], "about": "Plane-wave PAW DFT, with waves that fade out about a cutoff of 510 eV and end at 561, the one k-point (¼, ¼, ¼) and 0.01 eV of Gaussian smearing. The meta-GGA r²SCAN and the screened hybrid HSE06 each relaxed all the atoms, at a fixed lattice. The learned potential PET-MAD proposed the forms. Each defect is in its lowest held charge, and a group such as OH is whole unless a note says otherwise. A layer's band edges are calculated apart, in the same functional on a k-mesh, and lined up by the potential at its inner atoms. They are the bulk material's, and lack a thin layer's confinement, though a monolayer's are those of the lone sheet. A crystal's have r²SCAN's shift from spin–orbit coupling, which nothing else has, and a glass's lie in the tails of its bands. Against 10 measured activation energies of H₂'s reaction with dangling bonds and of the H's loss, with zero-point terms, HSE06 was 0.35 eV off on average (16% of their size). That missed our marks, but beat predicting no change between like cases. The others' mean misses were: HISS 0.36 eV (17%), r²SCAN 0.39 eV (18%). At the Si and Ge of a channel, its barriers counted from H₂ in the gas were on average 0.33 eV too low (21%), and its energies to free an H atom 0.48 eV too high (18%). Some of the measured barriers count from H₂ dissolved in the oxide, which could move that first error by 0.1 eV (6%) either way. Those are all in Si, SiGe, SiC or SiO₂, and no other material's, passivant's or step's energy was checked. r²SCAN's anharmonic X–H stretches were on average 2.6% from 12 measured ones, some of them on free surfaces. That failed our check, as it did no better between like cases than predicting no change. Against 10 measured levels of dangling bonds at Si and SiC under SiO₂, HSE06 was 0.58 eV off on average (28% of the gap). That failed our check, as it did no better between like cases than predicting no change. On Si its +1/0 levels were on average 0.31 eV too low (28%), and its 0/−1 levels 0.13 eV too high (12%). On SiC those of a C adatom over a second-layer C, which may not be the measured centre, were 2.01 eV too high (62%). On the hollow site, which was tried afterwards, its +1/0 level was 0.43 eV too low (13%), and its 0/−1 level 0.92 eV too high (28%). Against 46 measured levels of main-group defects in bulk crystals, placed in the middle of such stacks' channels, HSE06 gave a value for 43, and was 0.13 eV off on average (7% of the gap). That missed our marks, but beat predicting no change between like cases. Against 24 measured levels of transition metals placed likewise, HSE06 was 0.18 eV off on average (13% of the gap). That passed our check. Against 9 measured levels in insulators, which are less surely assigned, HSE06 gave a value for 7, and was 0.54 eV off on average (8% of the insulator's calculated gap), mostly too low. That missed our marks, but beat predicting no change between like cases. Against 36 measured valence offsets at insulators, HSE06 was 0.73 eV off on average (36% of their size), mostly too low. That missed our marks, but beat predicting no change between like cases. HSE06's isotropic hyperfine couplings were a median of 22% from 9 measured ones. That missed our marks, but beat predicting no change between like cases. For Si₃N₄ on the polar faces of GaN, the HSE06 barrier for holes from amorphous Si₃N₄ into GaN, at its (0001) face, is 0.10 eV (23%) over the median of 4 laboratories' measurements, which span 1.6 eV. For Si₃N₄ on the polar faces of GaN, the HSE06 barrier for holes from GaN into amorphous Si₃N₄, at its (000-1) face, is 0.51 eV (11% of the latter layer's calculated gap) under the median of 2 laboratories' measurements. At the nitride's K centre (a dangling bond on Si with three N behind it), HSE06 had the neutral's spin on that Si, as measured, at 6 of 6 sites, and the measured negative U at 2 of 6 sites (with no value at 1). The mean of its two levels was 1.22 eV too low (27% of the gap). This is no independent check. "}, {"for": ["25%: a dangling bond on Al, backed by three N, with Al₀.₂₅Ga₀.₇₅N"], "about": "Plane-wave PAW DFT, with waves that fade out about a cutoff of 510 eV and end at 561, the one k-point (¼, ¼, ¼) and 0.01 eV of Gaussian smearing. The meta-GGA r²SCAN and the screened hybrid HSE06 each relaxed all the atoms, at a fixed lattice. The learned potential PET-MAD proposed the forms. Each defect is in its lowest held charge, and a group such as OH is whole unless a note says otherwise. A layer's band edges are calculated apart, in the same functional on a k-mesh, and lined up by the potential at its inner atoms. They are the bulk material's, and lack a thin layer's confinement, though a monolayer's are those of the lone sheet. A crystal's have r²SCAN's shift from spin–orbit coupling, which nothing else has, and a glass's lie in the tails of its bands. Against 10 measured activation energies of H₂'s reaction with dangling bonds and of the H's loss, with zero-point terms, HSE06 was 0.35 eV off on average (16% of their size). That missed our marks, but beat predicting no change between like cases. The others' mean misses were: HISS 0.36 eV (17%), r²SCAN 0.39 eV (18%). At the Si and Ge of a channel, its barriers counted from H₂ in the gas were on average 0.33 eV too low (21%), and its energies to free an H atom 0.48 eV too high (18%). Some of the measured barriers count from H₂ dissolved in the oxide, which could move that first error by 0.1 eV (6%) either way. Those are all in Si, SiGe, SiC or SiO₂, and no other material's, passivant's or step's energy was checked. r²SCAN's anharmonic X–H stretches were on average 2.6% from 12 measured ones, some of them on free surfaces. That failed our check, as it did no better between like cases than predicting no change. Against 10 measured levels of dangling bonds at Si and SiC under SiO₂, HSE06 was 0.58 eV off on average (28% of the gap). That failed our check, as it did no better between like cases than predicting no change. On Si its +1/0 levels were on average 0.31 eV too low (28%), and its 0/−1 levels 0.13 eV too high (12%). On SiC those of a C adatom over a second-layer C, which may not be the measured centre, were 2.01 eV too high (62%). On the hollow site, which was tried afterwards, its +1/0 level was 0.43 eV too low (13%), and its 0/−1 level 0.92 eV too high (28%). Against 46 measured levels of main-group defects in bulk crystals, placed in the middle of such stacks' channels, HSE06 gave a value for 43, and was 0.13 eV off on average (7% of the gap). That missed our marks, but beat predicting no change between like cases. Against 24 measured levels of transition metals placed likewise, HSE06 was 0.18 eV off on average (13% of the gap). That passed our check. Against 9 measured levels in insulators, which are less surely assigned, HSE06 gave a value for 7, and was 0.54 eV off on average (8% of the insulator's calculated gap), mostly too low. That missed our marks, but beat predicting no change between like cases. Against 36 measured valence offsets at insulators, HSE06 was 0.73 eV off on average (36% of their size), mostly too low. That missed our marks, but beat predicting no change between like cases. HSE06's isotropic hyperfine couplings were a median of 22% from 9 measured ones. That missed our marks, but beat predicting no change between like cases. For Si₃N₄ on the polar faces of Al₀.₂₅Ga₀.₇₅N, the HSE06 barrier for holes from Al₀.₂₅Ga₀.₇₅N into amorphous Si₃N₄, at its (0001) face, is 0.83 eV (19% of the latter layer's calculated gap) under one laboratory's measurement. For Si₃N₄ on the polar faces of Al₀.₂₅Ga₀.₇₅N, the HSE06 barrier for electrons from Al₀.₂₅Ga₀.₇₅N into amorphous Si₃N₄, at its (0001) face, is 0.70 eV (94%) over one laboratory's measurement. At the nitride's K centre (a dangling bond on Si with three N behind it), HSE06 had the neutral's spin on that Si, as measured, at 6 of 6 sites, and the measured negative U at 2 of 6 sites (with no value at 1). The mean of its two levels was 1.22 eV too low (27% of the gap). This is no independent check. "}], "members": [{"member": "0%: a dangling bond on Ga, backed by three N, with GaN", "note": "At mid-gap HSE06 has the charge +1 when bare, and 0 with the passivant. The stack was built round an H atom at this site, so a larger passivant may have less room than one that was there as the insulator grew.", "HSE06": 3.37, "HISS": 3.56, "r²SCAN": 3.77}, {"member": "25%: a dangling bond on Al, backed by three N, with Al₀.₂₅Ga₀.₇₅N", "note": "At mid-gap HSE06 has the charge +1 when bare, and 0 with the passivant. The stack was built round an H atom at this site, so a larger passivant may have less room than one that was there as the insulator grew.", "HSE06": 4.03, "HISS": 4.2, "r²SCAN": 4.46}], "agreement": {"margin": 0.05, "all methods": {"on_each_member's_sign": {"agree": 2, "disagree": 0}, "on_each_pair's_order": {"agree": 1, "disagree": 0}}, "HISS against HSE06": {"on_each_member's_sign": {"agree": 2, "disagree": 0}, "on_each_pair's_order": {"agree": 1, "disagree": 0}, "mean_difference": 0.18, "mean_absolute_difference_as_percent_of_the_mean_size": 4.9, "mean_absolute_difference_in_changes_between_members_as_percent_of_their_mean_size": 3.0}, "r²SCAN against HSE06": {"on_each_member's_sign": {"agree": 2, "disagree": 0}, "on_each_pair's_order": {"agree": 1, "disagree": 0}, "mean_difference": 0.415, "mean_absolute_difference_as_percent_of_the_mean_size": 11.2, "mean_absolute_difference_in_changes_between_members_as_percent_of_their_mean_size": 4.5}}}, {"quantity": "the energy that passivation takes up, in eV, with atoms exchanged with their elements and the Fermi level at mid-gap in the material that each member names", "methods_and_checks": [{"for": ["0%: a dangling bond on Ga, backed by three N, with GaN"], "about": "Plane-wave PAW DFT, with waves that fade out about a cutoff of 510 eV and end at 561, the one k-point (¼, ¼, ¼) and 0.01 eV of Gaussian smearing. The meta-GGA r²SCAN and the screened hybrid HSE06 each relaxed all the atoms, at a fixed lattice. The learned potential PET-MAD proposed the forms. Each defect is in its lowest held charge, and a group such as OH is whole unless a note says otherwise. A layer's band edges are calculated apart, in the same functional on a k-mesh, and lined up by the potential at its inner atoms. They are the bulk material's, and lack a thin layer's confinement, though a monolayer's are those of the lone sheet. A crystal's have r²SCAN's shift from spin–orbit coupling, which nothing else has, and a glass's lie in the tails of its bands. Against 10 measured activation energies of H₂'s reaction with dangling bonds and of the H's loss, with zero-point terms, HSE06 was 0.35 eV off on average (16% of their size). That missed our marks, but beat predicting no change between like cases. The others' mean misses were: HISS 0.36 eV (17%), r²SCAN 0.39 eV (18%). At the Si and Ge of a channel, its barriers counted from H₂ in the gas were on average 0.33 eV too low (21%), and its energies to free an H atom 0.48 eV too high (18%). Some of the measured barriers count from H₂ dissolved in the oxide, which could move that first error by 0.1 eV (6%) either way. Those are all in Si, SiGe, SiC or SiO₂, and no other material's, passivant's or step's energy was checked. r²SCAN's anharmonic X–H stretches were on average 2.6% from 12 measured ones, some of them on free surfaces. That failed our check, as it did no better between like cases than predicting no change. Against 10 measured levels of dangling bonds at Si and SiC under SiO₂, HSE06 was 0.58 eV off on average (28% of the gap). That failed our check, as it did no better between like cases than predicting no change. On Si its +1/0 levels were on average 0.31 eV too low (28%), and its 0/−1 levels 0.13 eV too high (12%). On SiC those of a C adatom over a second-layer C, which may not be the measured centre, were 2.01 eV too high (62%). On the hollow site, which was tried afterwards, its +1/0 level was 0.43 eV too low (13%), and its 0/−1 level 0.92 eV too high (28%). Against 46 measured levels of main-group defects in bulk crystals, placed in the middle of such stacks' channels, HSE06 gave a value for 43, and was 0.13 eV off on average (7% of the gap). That missed our marks, but beat predicting no change between like cases. Against 24 measured levels of transition metals placed likewise, HSE06 was 0.18 eV off on average (13% of the gap). That passed our check. Against 9 measured levels in insulators, which are less surely assigned, HSE06 gave a value for 7, and was 0.54 eV off on average (8% of the insulator's calculated gap), mostly too low. That missed our marks, but beat predicting no change between like cases. Against 36 measured valence offsets at insulators, HSE06 was 0.73 eV off on average (36% of their size), mostly too low. That missed our marks, but beat predicting no change between like cases. HSE06's isotropic hyperfine couplings were a median of 22% from 9 measured ones. That missed our marks, but beat predicting no change between like cases. For Si₃N₄ on the polar faces of GaN, the HSE06 barrier for holes from amorphous Si₃N₄ into GaN, at its (0001) face, is 0.10 eV (23%) over the median of 4 laboratories' measurements, which span 1.6 eV. For Si₃N₄ on the polar faces of GaN, the HSE06 barrier for holes from GaN into amorphous Si₃N₄, at its (000-1) face, is 0.51 eV (11% of the latter layer's calculated gap) under the median of 2 laboratories' measurements. At the nitride's K centre (a dangling bond on Si with three N behind it), HSE06 had the neutral's spin on that Si, as measured, at 6 of 6 sites, and the measured negative U at 2 of 6 sites (with no value at 1). The mean of its two levels was 1.22 eV too low (27% of the gap). This is no independent check. "}, {"for": ["25%: a dangling bond on Al, backed by three N, with Al₀.₂₅Ga₀.₇₅N"], "about": "Plane-wave PAW DFT, with waves that fade out about a cutoff of 510 eV and end at 561, the one k-point (¼, ¼, ¼) and 0.01 eV of Gaussian smearing. The meta-GGA r²SCAN and the screened hybrid HSE06 each relaxed all the atoms, at a fixed lattice. The learned potential PET-MAD proposed the forms. Each defect is in its lowest held charge, and a group such as OH is whole unless a note says otherwise. A layer's band edges are calculated apart, in the same functional on a k-mesh, and lined up by the potential at its inner atoms. They are the bulk material's, and lack a thin layer's confinement, though a monolayer's are those of the lone sheet. A crystal's have r²SCAN's shift from spin–orbit coupling, which nothing else has, and a glass's lie in the tails of its bands. Against 10 measured activation energies of H₂'s reaction with dangling bonds and of the H's loss, with zero-point terms, HSE06 was 0.35 eV off on average (16% of their size). That missed our marks, but beat predicting no change between like cases. The others' mean misses were: HISS 0.36 eV (17%), r²SCAN 0.39 eV (18%). At the Si and Ge of a channel, its barriers counted from H₂ in the gas were on average 0.33 eV too low (21%), and its energies to free an H atom 0.48 eV too high (18%). Some of the measured barriers count from H₂ dissolved in the oxide, which could move that first error by 0.1 eV (6%) either way. Those are all in Si, SiGe, SiC or SiO₂, and no other material's, passivant's or step's energy was checked. r²SCAN's anharmonic X–H stretches were on average 2.6% from 12 measured ones, some of them on free surfaces. That failed our check, as it did no better between like cases than predicting no change. Against 10 measured levels of dangling bonds at Si and SiC under SiO₂, HSE06 was 0.58 eV off on average (28% of the gap). That failed our check, as it did no better between like cases than predicting no change. On Si its +1/0 levels were on average 0.31 eV too low (28%), and its 0/−1 levels 0.13 eV too high (12%). On SiC those of a C adatom over a second-layer C, which may not be the measured centre, were 2.01 eV too high (62%). On the hollow site, which was tried afterwards, its +1/0 level was 0.43 eV too low (13%), and its 0/−1 level 0.92 eV too high (28%). Against 46 measured levels of main-group defects in bulk crystals, placed in the middle of such stacks' channels, HSE06 gave a value for 43, and was 0.13 eV off on average (7% of the gap). That missed our marks, but beat predicting no change between like cases. Against 24 measured levels of transition metals placed likewise, HSE06 was 0.18 eV off on average (13% of the gap). That passed our check. Against 9 measured levels in insulators, which are less surely assigned, HSE06 gave a value for 7, and was 0.54 eV off on average (8% of the insulator's calculated gap), mostly too low. That missed our marks, but beat predicting no change between like cases. Against 36 measured valence offsets at insulators, HSE06 was 0.73 eV off on average (36% of their size), mostly too low. That missed our marks, but beat predicting no change between like cases. HSE06's isotropic hyperfine couplings were a median of 22% from 9 measured ones. That missed our marks, but beat predicting no change between like cases. For Si₃N₄ on the polar faces of Al₀.₂₅Ga₀.₇₅N, the HSE06 barrier for holes from Al₀.₂₅Ga₀.₇₅N into amorphous Si₃N₄, at its (0001) face, is 0.83 eV (19% of the latter layer's calculated gap) under one laboratory's measurement. For Si₃N₄ on the polar faces of Al₀.₂₅Ga₀.₇₅N, the HSE06 barrier for electrons from Al₀.₂₅Ga₀.₇₅N into amorphous Si₃N₄, at its (0001) face, is 0.70 eV (94%) over one laboratory's measurement. At the nitride's K centre (a dangling bond on Si with three N behind it), HSE06 had the neutral's spin on that Si, as measured, at 6 of 6 sites, and the measured negative U at 2 of 6 sites (with no value at 1). The mean of its two levels was 1.22 eV too low (27% of the gap). This is no independent check. "}], "members": [{"member": "0%: a dangling bond on Ga, backed by three N, with GaN", "note": "At mid-gap HSE06 has the charge +1 when bare, and 0 with the passivant. The stack was built round an H atom at this site, so a larger passivant may have less room than one that was there as the insulator grew.", "HSE06": -2.98, "HISS": -3.33, "r²SCAN": -3.32}, {"member": "25%: a dangling bond on Al, backed by three N, with Al₀.₂₅Ga₀.₇₅N", "note": "At mid-gap HSE06 has the charge +1 when bare, and 0 with the passivant. The stack was built round an H atom at this site, so a larger passivant may have less room than one that was there as the insulator grew.", "HSE06": -3.64, "HISS": -3.97, "r²SCAN": -4.01}], "agreement": {"margin": 0.05, "all methods": {"on_each_member's_sign": {"agree": 2, "disagree": 0}, "on_each_pair's_order": {"agree": 1, "disagree": 0}}, "HISS against HSE06": {"on_each_member's_sign": {"agree": 2, "disagree": 0}, "on_each_pair's_order": {"agree": 1, "disagree": 0}, "mean_difference": -0.34, "mean_absolute_difference_as_percent_of_the_mean_size": 10.3, "mean_absolute_difference_in_changes_between_members_as_percent_of_their_mean_size": 3.0}, "r²SCAN against HSE06": {"on_each_member's_sign": {"agree": 2, "disagree": 0}, "on_each_pair's_order": {"agree": 1, "disagree": 0}, "mean_difference": -0.355, "mean_absolute_difference_as_percent_of_the_mean_size": 10.7, "mean_absolute_difference_in_changes_between_members_as_percent_of_their_mean_size": 4.5}}}]}